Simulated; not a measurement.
{"formula": "CeRhIn5", "space_group": "P4/mmm", "property": "relaxed structure and ground state", "method": {"name": "r²SCAN+D4", "program": "dft", "in_general": "The crystal is relaxed with density functional theory in a plane-wave PAW code, using r²SCAN+D4, with spin. That is r²SCAN, a meta-GGA functional, with the D4 correction for dispersion forces. DFT starts from a learned potential's guess (PET-MAD or PET-OMat) where that lies near the starting structure, and from the starting structure too where the guess goes far. A few collinear magnetic orders are tried wherever a moment survives, and the relaxation keeps the starting symmetry unless such an order lowers it. All this is at 0 K, for perfectly ordered crystals, without zero-point energy, spin–orbit coupling or a Hubbard U. D4 adds an attraction between pairs of atoms, whose strength goes by their elements, their numbers of neighbours and their estimated charges, and a term for triples. For many elements the pairs' strength can change abruptly with the number of neighbours, which put steps of up to 40 meV per atom in the energies of their measured crystals as we scaled the cells. Such steps turned up with Be, Na, Mg, K, Ca, Cr, Mn, Fe, Co, Ni, Rb, Sr, Tc, Ru, Pd, In, Sn, Cs, Ba, Eu, Re, Os, Tl and Pb, though seldom with some of them. Smaller ones, of up to about 7 meV per atom, also turned up with some of the other elements, most often Mo and W."}, "notes": ["r²SCAN leaves the 4f electron of trivalent Ce at the Fermi level, which can make an insulator a metal. A partly filled 4f shell has several states in r²SCAN, and a calculation can end in one that is up to 0.1 eV per atom above the lowest.", "The dispersion term of r²SCAN+D4 can change abruptly with an atom's number of neighbours. As we scaled measured crystals' cells, this put steps of up to 8 meV per atom in the energies of some with In. We didn't check this crystal or its elements' references for such a step. One could make its cell and energy wrong."], "structure": {"cell": {"a": 4.668, "c": 7.503}, "sites": [["Ce", "1a", 0, 0, 0], ["Rh", "1b", 0, 0, 0.5], ["In", "1c", 0.5, 0.5, 0], ["In", "4i", 0, 0.5, 0.3047]], "relaxed_in": "r²SCAN+D4", "starting_structure": "a calculated one from the Materials Project", "before_relaxation": {"space_group": "P4/mmm", "cell": {"a": 4.696, "c": 7.536}, "sites": [["Ce", "1a", 0, 0, 0], ["Rh", "1b", 0, 0, 0.5], ["In", "1c", 0.5, 0.5, 0], ["In", "4i", 0, 0.5, 0.3048]]}}, "values": {"volume_Å3_per_atom": 23.36, "density_g_per_cm3": 8.3, "formation_energy_eV_per_atom": -0.565, "band_gap_eV": 0.0, "magnetic_order": "antiferromagnetic", "net_spin_moment_μB_per_formula_unit": 0.0, "largest_atomic_spin_moment_μB": 0.94}, "notes_on_the_results": {"notes": ["Relaxed CeRhIn₅: space group P4/mmm, 7 atoms in the primitive cell, 23.36 Å³ per atom, 8.30 g/cm³", "Neighbours: Ce has 12 In (8 at 3.27 and 4 at 3.30 Å). Rh has 8 In at 2.76 Å [cube]. In1 has 8 In at 3.27 Å and 4 Ce at 3.30 Å [cuboctahedron]. In2 has 2 Rh at 2.76 Å, 7 In (1 at 2.93, 2 at 3.27 and 4 at 3.30 Å) and 2 Ce at 3.27 Å. The shortest Ce–Rh distance is 3.75 Å.", "Formation energy: −0.565 eV per atom, from fcc Ce (space group Fm-3m), fcc Rh (space group Fm-3m) and fcc In (space group Fm-3m, not its usual form).", "Magnetism: antiferromagnetic, with no net moment. Spins are opposed in half of the Ce–Ce pairs at 4.67 Å and in all at 6.60 Å. The spins form alternating (101) layers, 4.0 Å apart. The moments within atomic spheres, whose radii are about 0.4 of each atom's shortest bond and so grow with it, are Ce ±0.94 μB.", "This is the lowest state found from seven collinear starts. On the structure relaxed from parallel spins, rougher runs with fewer k-points give the states these energies in meV per Ce, by the share of Ce–Ce pairs that are opposed: this order (half at 4.67 Å and all at 7.50 Å), −9.4; none at 4.67 Å and all at 7.50 Å, −6.0; all at 4.67 Å and none at 7.50 Å, −5.0; half at 4.67 Å and none at 7.50 Å, −2.4; parallel, 0. With the full k-points, and relaxed only where that promised a gain, this state lies 6.5 meV per Ce below parallel spins. Relaxing this order promised next to no gain, so its structure is the one to which the parallel start relaxed. The list leaves out the state without moments, which lies at +208.", "Band gap (r²SCAN+D4): none, so it is a metal. The density of states at the Fermi level, averaged over about 0.1 eV, is 0.47 per eV per atom."]}, "run_times": {"this_calculation": ["r²SCAN+D4 single point, 9 runs: from 17 s (7 atoms, 75 k-points, spin-polarised) to 11 min (14 atoms, 128 k-points, spin-polarised, light settings) on 4 vCPUs (Intel Xeon), summing to 32 min.", "r²SCAN+D4 single point, 2 runs (14 atoms, spin-polarised): 70 s (288 k-points) and 85 s (128 k-points, light settings) on 16 vCPUs (AMD EPYC).", "r²SCAN+D4 relaxation, 2 runs (7 atoms, spin-polarised): 55 s (576 k-points, 3 steps) and 3.5 min (256 k-points, 5 steps) on 16 vCPUs (AMD EPYC).", "r²SCAN+D4 single point with band energies, 2 runs (14 atoms, 288 k-points, bands at 124 k-points, spin-polarised): 61 s to 1.7 min each on 16 vCPUs.", "Together these used 4.7 vCPU-hours."]}}